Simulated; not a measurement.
{"formula": "Rb2KCuF6", "space_group": "Fm-3m", "property": "magnetic ground state among collinear orders", "method": {"name": "r²SCAN", "program": "dft", "known_error": "On insulators without a U in our tests, it told rightly whether a magnet has a net moment or is an antiferromagnet in 124 of 135, missed measured ordered moments by 0.4 μB on average, and gave an order to 9 of 22 that really have none. Its competing phases and elements may have used any of our builds. Put on one zero, their energies agreed within 0.13 meV per atom in nine of ten, but about one magnetic run in fifty ended in another state."}, "notes": ["The moments are spins alone, and a site's is that within a sphere whose radius is about 0.4 of its atom's shortest bond."], "caution": "Some of these results are doubtful; see the notes after them.", "structure": {"cell": {"a": 8.754}, "sites": [["Rb", "8c", 0.25, 0.25, 0.25], ["K", "4a", 0, 0, 0], ["Cu", "4b", 0.5, 0.5, 0.5], ["F", "24e", 0.2841, 0, 0]], "relaxed_in": "r²SCAN", "starting_structure": "a calculated one from the Materials Project"}, "values": {"magnetic_order": "antiferromagnetic", "kind_of_order_is_decided_in_this_method": true, "net_moment_μB_per_formula_unit": 0.0, "site_moments_μB": {"Cu": [1.22, -1.22], "F": [0.13, -0.13]}, "list_of_orders": [{"order": "the ground state's order (spins opposed in half of the Cu–Cu pairs at 6.19 Å)", "energy_meV_per_magnetic_atom": -1.5}, {"order": "spins opposed in 2/3 of the Cu–Cu pairs at 6.19 Å", "energy_meV_per_magnetic_atom": -0.1}, {"order": "parallel spins", "energy_meV_per_magnetic_atom": 0}, {"order": "no moments", "energy_meV_per_magnetic_atom": 1226}]}, "ground_state": {"method": "r²SCAN", "program": "dft", "energy_above_hull_meV_per_atom": 0}, "notes_on_the_results": {"notes": ["By their coarse meshes of k-points, the list's energies can be several meV off.", "Spins are opposed in half of the Cu–Cu pairs at 6.19 Å and in all at 8.75 Å. The spins form alternating (111) layers, 5.1 Å apart. With its spins parallel, the net moment is 2.00 μB per formula unit, which counts the spin outside the spheres too.", "This is the lowest state found from four collinear starts. The list's distances and energies, per Cu, are from rougher runs with fewer k-points, on the structure relaxed from parallel spins. With the full k-points, and relaxed only where that promised a gain, this state lies 1.5 meV per Cu below parallel spins. Relaxing this order promised next to no gain, so its structure is the one to which the parallel start relaxed. In the list, the state at +1226 is a metal.", "Without a U, the gap in r²SCAN of a compound with moments on an open d shell can be several times too narrow."]}}